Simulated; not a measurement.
{"material": "amorphous As₉Si₇Se₈₄", "family": "chalcogenide glasses", "design": {"Ge": 0, "As": 9, "Sb": 0, "Si": 7, "Ga": 0, "chalcogens": {"Se": 100}}, "nominal_atomic_percent": {"As": 9, "Si": 7, "Se": 84.0}, "method": "A learned potential (a NEP fitted to r²SCAN-D3) cooled 16 melts of about 400 atoms from 1400 K at 0.5 K/ps in LAMMPS. The melts were cooled under 0.1 GPa, which was then released. The densities and neighbours are the potential's, at 300 K, over the 16 that stayed amorphous. The mean coordination counts an atom's neighbours, which lie within 1.18 times the sum of the covalent radii. The neighbours are counted in the same way. The rest are means over small cells, which the potential quenched faster. r²SCAN-D3 in the DFT code relaxed the atoms without spin, in a cell whose volume the potential had set, and HSE06 was run on the result. A gap lies between a cell's highest filled and lowest empty levels at Γ. The gap without tail states leaves about four orbitals per hundred atoms out of each band. The formation energy is from the elements' crystals, with no correction. The quench is many orders of magnitude faster than any real melt's, and the glass has no hydrogen or pores, so a deposited film may be denser or lighter. This composition may crystallise or unmix when it is really melted. In tests r²SCAN-D3 lowered the potential's resting cells by 20 to 75 meV/atom, so the potential's structures are approximate.", "check_against_measurements": {"summary": "This method's density was compared with 44 bulk chalcogenide glasses. It was 5% low on average and 12% low at worst, and a change between any two was off by 4.4% (root mean square). Between like glasses of one series it did no better than keeping the volume of an atom constant. The error follows the composition, for a reason that is unchecked. Ge–As–Se glasses with at most 25% Ge and at least 60% Se were 6 to 10% too light and GeS₂ 12%, while selenides with 33 to 40% Ge were within 2%, glasses with Ga within about 3%, and tellurides 0 to 5% too light. The number density is the same quantity over the known mean mass, so it has the same errors. No deposited film was compared, and nor was any gap, formation energy or coordination number.", "properties": {"density": {"bar": "met", "least_change_taken_as_resolved": "13%"}, "number density": {"bar": "met", "least_change_taken_as_resolved": "13%"}}}, "density_g_per_cm3": {"mean": 3.92, "standard_error": 0.007}, "atoms_per_nm3": {"mean": 31.459, "standard_error": 0.057}, "mean_coordination": {"mean": 2.233, "standard_error": 0.001}, "formation_energy_ev_per_atom": {"mean": -0.04, "standard_error": 0.004}, "r2scan_gap_ev": {"mean": 1.169, "standard_error": 0.102}, "r2scan_gap_without_tail_states_ev": {"mean": 1.71, "standard_error": 0.021}, "hse06_gap_ev": {"mean": 1.746, "standard_error": 0.115}, "hse06_gap_without_tail_states_ev": {"mean": 2.328, "standard_error": 0.021}, "each_glass_density_g_per_cm3": [3.881, 3.903, 3.953, 3.944, 3.926, 3.861, 3.934, 3.914, 3.926, 3.899, 3.924, 3.949, 3.887, 3.956, 3.919, 3.951], "neighbours": {"As": {"As": {"number": 0.01, "distance_angstrom": 2.455}, "Se": {"number": 3.017, "distance_angstrom": 2.442}}, "Si": {"Se": {"number": 4.0, "distance_angstrom": 2.292}}, "Se": {"As": {"number": 0.323, "distance_angstrom": 2.442}, "Si": {"number": 0.333, "distance_angstrom": 2.292}, "Se": {"number": 1.344, "distance_angstrom": 2.368}}}, "small_cells": {"asked": 6, "relaxed": 6, "with_hse06": 6, "whose_relaxation_ended_early": 0, "with_crystalline_order": 0}, "run_times": ["a learned potential's quench at 0.5 K/ps in LAMMPS, 4 melts to a run, 4 runs (400 atoms): 3,691 to 4,980 s each on 4 vCPUs (AMD EPYC, Intel Xeon).", "a learned potential's quench of 6 small cells in LAMMPS (81 atoms): 242 s on 4 vCPUs (AMD EPYC).", "r²SCAN-D3 relaxation, 6 runs (78 to 83 atoms): 701 to 1,202 s each on 16 vCPUs (Intel Xeon).", "r²SCAN-D3 single point, 6 runs (78 to 83 atoms): 10 to 21 s each on 16 vCPUs (AMD EPYC, Intel Xeon).", "HSE06 single point, 6 runs (78 to 83 atoms): 28 to 62 s each on 16 vCPUs (AMD EPYC, Intel Xeon)."]}